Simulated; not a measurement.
{"formula": "BaAl4Se7", "space_group": "Pc", "property": "piezoelectric response", "method": {"name": "r²SCAN+rVV10, from the Berry phases and stresses of strained cells, the Born charges and the vibrations at Γ, at 0 K, with the response to a field in r²SCAN", "program": "dft", "known_error": "In our tests of r²SCAN on three crystals like wurtzite, d₃₃ was 2 to 20% from the measured one, and a soft crystal's coefficients, or those whose electrons' and atoms' parts largely cancel, can be much further off."}, "notes": ["The coefficients are the independent ones of one domain, in Voigt's notation, with x along a and y in the plane of a and b. e is for a held strain, and d for a free crystal.", "The remaining notes are on the crystal's structure and ground state.", "The gap in r²SCAN+rVV10 is typically 20 to 30% too narrow, by our tests."], "caution": "Some of these results are doubtful; see the notes after them.", "structure": {"cell": {"a": 7.652, "b": 6.523, "c": 14.704, "beta": 121.17}, "sites": [["Ba", "2a", 0, 0.1444, 0], ["Al", "2a", 0.0739, 0.3452, 0.3184], ["Al", "2a", 0.3296, 0.1345, 0.8209], ["Al", "2a", 0.559, 0.338, 0.3051], ["Al", "2a", 0.5652, 0.4882, 0.0445], ["Se", "2a", 0.0025, -0.0003, 0.2673], ["Se", "2a", 0.2393, 0.394, 0.5025], ["Se", "2a", 0.2402, 0.4791, 0.739], ["Se", "2a", 0.4703, 0.0125, 0.2253], ["Se", "2a", 0.5596, 0.1358, 0.0061], ["Se", "2a", 0.7481, 0.4745, 0.7401], ["Se", "2a", 0.7788, 0.3522, 0.4913]], "relaxed_in": "r²SCAN+rVV10", "starting_structure": "a measured one from the Crystallography Open Database"}, "values": {"largest_longitudinal_e_C_per_m2": 0.44, "largest_longitudinal_d_pC_per_N": 10.4, "largest_shear_d_pC_per_N": 15.9, "size_of_hydrostatic_d_pC_per_N": 1.1, "largest_longitudinal_g_mV_m_per_N": 86.0, "largest_thickness_coupling_k2_percent": 2.6, "largest_shear_thickness_coupling_k2_percent": 5.3, "largest_clamped_film_e31f_C_per_m2": 0.49, "largest_harvesting_figure_GPa": 2.1, "e_C_per_m2": {"e11": -0.44, "e12": 0.07, "e13": 0.17, "e15": 0.0, "e24": -0.07, "e26": -0.05, "e31": -0.02, "e32": -0.18, "e33": 0.23, "e35": 0.33}, "d_pC_per_N": {"d11": -7.9, "d12": 2.6, "d13": 4.8, "d15": -0.2, "d24": -8.9, "d26": -2.6, "d31": -0.3, "d32": -4.3, "d33": 5.6, "d35": 15.1}, "elastic_constants_GPa": {"C11": 74.7, "C12": 23.7, "C13": 18.8, "C22": 67.1, "C23": 18.2, "C33": 57.3, "C44": 8.3, "C55": 22.5, "C66": 18.3, "C15": -0.2, "C25": 0.6, "C35": -0.6, "C46": 0.0}}, "ground_state": {"method": "r²SCAN+rVV10", "program": "dft", "energy_above_hull_meV_per_atom": 14, "magnetic_order": "none"}, "notes_on_the_results": {"notes": ["The longitudinal e is largest in size along a, at −0.44 C/m². Of that, +0.08 comes from the electrons with the atoms held, and −0.52 from the atoms' shifts, to which the vibration at 57 cm⁻¹ (47% Ba and 46% Se, by kinetic energy) gives −0.28.", "A plate's most nearly longitudinal thickness vibration has a coupling k² of up to 2.6%, with the plate's normal along (x, y, z) = (0.36, 0.00, 0.93). Along it, the static permittivity with the cell held is 12.9, and the stiffness against stretching is 58 GPa. A shear thickness vibration's k² is up to 5.3%, with the normal along (x, y, z) = (0.82, 0.00, 0.57). Its motion is along (x, y, z) = (−0.48, 0.00, 0.88), with an e of 0.37 C/m² in size and a stiffness at zero field of 22.8 GPa. The static permittivity along that normal is 11.9.", "In a film that its substrate holds in the plane, the transverse coefficient e₃₁,f, which is the charge on its faces for a stretch in the plane, is up to 0.49 C/m² in size, with the film's normal along (x, y, z) = (0.43, 0.00, 0.90). With that normal, e₃₁,f is −0.49 C/m² for a stretch along (x, y, z) = (0.90, 0.00, −0.43), against −0.27 for one across that. Of the −0.49, +0.13 comes from the electrons with the atoms held, and −0.62 from the atoms' shifts. The harvesting figure e₃₁,f²/ε is up to 2.1 GPa, with the normal along (x, y, z) = (−0.55, 0.00, 0.83), where the film's relative permittivity is 12.9.", "In size, the largest longitudinal d is 10.4 pC/N, along (x, y, z) = (0.40, 0.00, 0.92). The largest voltage coefficient g of a plate with electrodes on its faces, which is d over the free crystal's permittivity, both along its normal, is 86.0 mV m/N, along (x, y, z) = (0.42, 0.00, 0.91). The largest shear coefficient of any cut is 15.9 pC/N in size, with the field along (x, y, z) = (0.84, 0.00, 0.54), and the shear in a plane that contains the field. The hydrostatic coefficient, which is the polarisation that an equal pressure on all sides gives, is 1.1 pC/N in size.", "The lowest vibration at Γ, at 17 cm⁻¹, is too near zero to tell whether the crystal would distort."]}, "run_times": {"this_property": ["r²SCAN+rVV10 finite-difference Γ-point phonons with their ground state (24 atoms, 24 k-points): 13 min on 16 vCPUs (AMD EPYC).", "r²SCAN DFPT permittivity and Born charges with their ground state (24 atoms, 24 k-points, further k-points of its own for the field's response): 69 s on 16 vCPUs (AMD EPYC).", "r²SCAN+rVV10 single point with Berry-phase polarisation, 9 runs (24 atoms, 32 k-points): 1.7 to 2.6 min each on 16 vCPUs (AMD EPYC), summing to 19 min.", "Together these used 8.7 vCPU-hours."]}}